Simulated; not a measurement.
{"formula": "Sr2MgAu", "space_group": "R3m", "property": "Bader charges", "method": {"name": "r²SCAN, with Bader's analysis of the density", "program": "our DFT code", "known_error": "In our tests on over 100 crystals, our DFT code's and VASP's mean charges of an element differed by 0.01 e in the median, and by about 0.3 e at most, in perchlorates, where our DFT code's match a calculation with all the electrons."}, "notes": ["Sites are numbered by element in the order of the structure's list, and are given only where an element's atoms differ by 0.05 e or more.", "A Bader charge is not an oxidation state: in a salt it's usually smaller, and in an alloy it also counts how the atoms share the space.", "Our own script averages the atoms' charges, and gives any maximum of the density on a bond between two like atoms of a non-metal or metalloid to those atoms.", "Electrons between the atoms, as in an electride, count as an atom's unless the density has a maximum there.", "The values leave out spin–orbit coupling."], "caution": "The crystal's structure or ground state is in some doubt; see the notes after the results.", "structure": {"cell": {"a": 4.647, "c": 24.054}, "sites": [["Sr", "3a", 0, 0, 0], ["Sr", "3a", 0, 0, 0.1804], ["Mg", "3a", 0, 0, 0.4233], ["Au", "3a", 0, 0, 0.7565]], "relaxed_in": "r²SCAN", "starting_structure": "a calculated one from the Alexandria database"}, "values": {"mean_charges_e": {"Sr": 0.97, "Mg": 0.94, "Au": -2.88}, "charges_of_unlike_sites_e": {"Sr1": 1.0, "Sr2": 0.94}, "mean_basin_volumes_Å3": {"Sr": 37.4, "Mg": 17.9, "Au": 57.3}}, "ground_state": {"method": "r²SCAN", "program": "our DFT code", "energy_above_hull_meV_per_atom": 63, "magnetic_order": "none"}, "notes_on_the_results": {"notes": ["The remaining notes are on the crystal's structure and ground state.", "No moments are counted, by the atomic spheres and the net moment, but the run that gives the ground state's energy is spin-polarised, which the real crystal may not be. Its spin density's absolute value adds up to 0.19 μB per atom. Other results here may be for a state without spin."]}, "run_times": {"this_property": ["Our DFT code, r²SCAN single point with Bader charges (4 atoms, 1,372 k-points, spin-polarised): 60 s on 16 vCPUs (Intel Xeon)."]}}